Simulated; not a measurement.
{"formula": "ZrCu7Al5", "space_group": "Imm2", "property": "Bader charges", "method": {"name": "r²SCAN, with Bader's analysis of the density", "program": "our DFT code", "known_error": "In our tests on over 100 crystals, our DFT code's and VASP's mean charges of an element differed by 0.01 e in the median, and by about 0.3 e at most, in perchlorates, where our DFT code's match a calculation with all the electrons."}, "notes": ["Sites are numbered by element in the order of the structure's list, and are given only where an element's atoms differ by 0.05 e or more.", "A Bader charge is not an oxidation state: in a salt it's usually smaller, and in an alloy it also counts how the atoms share the space.", "Our own script averages the atoms' charges, and gives any maximum of the density on a bond between two like atoms of a non-metal or metalloid to those atoms.", "Electrons between the atoms, as in an electride, count as an atom's unless the density has a maximum there."], "values": {"mean_charges_e": {"Zr": 1.44, "Cu": -0.89, "Al": 0.96}, "charges_of_unlike_sites_e": {"Cu1": -0.52, "Cu2": -0.79, "Cu3": -1.03, "Al1": 0.88, "Al2": 0.99, "Al3": 1.14, "Al4": 0.89}, "mean_basin_volumes_Å3": {"Zr": 15.3, "Cu": 15.3, "Al": 10.8}}, "structure": {"cell": {"a": 4.891, "b": 8.462, "c": 8.51}, "sites": [["Zr", "2a", 0, 0, 0], ["Cu", "2b", 0, 0.5, 0.2908], ["Cu", "4d", 0, 0.2762, 0.5024], ["Cu", "8e", 0.2495, 0.2519, 0.7552], ["Al", "2a", 0, 0, 0.3507], ["Al", "2a", 0, 0, 0.6611], ["Al", "2b", 0, 0.5, 0.6994], ["Al", "4d", 0, 0.3434, 0.0088]], "relaxed_in": "r²SCAN", "starting_structure": "a calculated one from the Materials Project"}, "ground_state": {"method": "r²SCAN", "program": "our DFT code", "energy_above_hull_meV_per_atom": 9, "magnetic_order": "none"}, "run_times": {"this_property": ["Our DFT code, r²SCAN single point with Bader charges (13 atoms, 500 k-points): 20 s on 16 vCPUs (AMD EPYC)."]}}